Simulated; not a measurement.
{"formula": "TiTaMoO6", "space_group": "P-31c", "property": "band gap and magnetic moments under pressure", "method": {"name": "r²SCAN+U (U = 1.4 eV on Ti and 2.7 eV on Mo), from cells of slightly less and more volume with the shape and atoms relaxed, at 0 K", "program": "dft", "known_error": "In our tests of r²SCAN on nine mostly stiff crystals without moments, the gap's dE/d ln V was on average 1.0 eV from the measured one and its dE/dP 7 meV per GPa, though a soft crystal's error per GPa can be many times that, and those tests say nothing of a magnet's slopes."}, "notes": ["The slopes leave out spin–orbit coupling, which can change them.", "The remaining notes are on the crystal's structure and ground state.", "The gap in r²SCAN+U may be too narrow, but a U on Mo or W can also open a gap in a crystal that is really a metal.", "r²SCAN+U can choose the wrong magnetic order, or give one to a crystal that really has none."], "values": {"gap_slope_with_pressure_meV_per_GPa": -11.8, "gap_slope_with_log_volume_eV": 2.18, "least_direct_gap_slope_with_log_volume_eV": 1.76, "log_moment_slope_with_log_volume": 0.26, "hydrostatic_bulk_modulus_GPa": 185}, "structure": {"cell": {"a": 5.135, "c": 8.986}, "sites": [["Ti", "2c", "1/3", "2/3", 0.25], ["Ta", "2d", "2/3", "1/3", 0.25], ["Mo", "2b", 0, 0, 0], ["O", "12i", 0.0027, 0.3504, 0.1335]], "relaxed_in": "r²SCAN+U (U = 1.4 eV on Ti and 2.7 eV on Mo)", "starting_structure": "a calculated one from the Alexandria database"}, "ground_state": {"method": "r²SCAN+U", "program": "dft", "energy_above_hull_meV_per_atom": 42, "band_gap_eV": 2.3, "band_gap_with_spin_orbit_eV": 2.29, "magnetic_order": "antiferromagnetic"}, "notes_on_the_results": {"notes": ["With 2% less and more volume (steps of 0.02 in ln V), and the shape and atoms relaxed, in the same magnetic order, the pressure changes by +3.86 and −3.55 GPa, which is a bulk modulus of 185 GPa. Each 1% of volume changes a by 0.18% and c by 0.63%.", "The r²SCAN+U gap changes by −44 meV when squeezed and by +44 meV when stretched, so dE/d ln V is 2.18 eV and dE/dP is −11.8 meV per GPa.", "The least direct gap changes by −35 meV when squeezed and by +36 meV when stretched, so its dE/d ln V is 1.76 eV and its dE/dP is −9.5 meV per GPa.", "The integral of the spin density's size, which is 0.34 μB per atom, changes by −0.52% when squeezed and by +0.51% when stretched, so d ln m/d ln V is 0.26."]}, "run_times": {"this_property": ["r²SCAN+U relaxation in a fixed cell, 5 runs (18 atoms, 320 k-points, spin-polarised): from 20 s (1 step) to 43 s (4 steps) on 16 vCPUs (AMD EPYC), summing to 2.6 min.", "r²SCAN+U single point with band energies, 3 runs (18 atoms, 320 k-points, spin-polarised): from 17 s (bands at 35 k-points) to 20 s (bands at 36 k-points) on 16 vCPUs (AMD EPYC), summing to 54 s.", "Together these used 56 vCPU-minutes."]}}